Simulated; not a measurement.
{"material": "amorphous Zr₆₀La₄₀ oxide", "family": "amorphous high-κ oxides", "design": {"base": "Zr", "second": "La", "second_percent": 40, "third": null, "third_percent": 0, "fourth": null, "fourth_percent": 0, "nitrogen": 0}, "nominal_atomic_percent": {"La": 14.29, "O": 64.29, "Zr": 21.43}, "method": "One cell of this glass, which learned potentials quenched from the melt and DFT then relaxed. One cell's values scatter about the glass's. Springs kept the hot anions from pairing. So fast a quench leaves more disorder than a real glass has, and the composition may really crystallise or unmix. VASP then calculated the cells in r²SCAN+rVV10 at one k-point, without spin. A cell counts as relaxed if no force is over 0.15 eV/Å. A learned potential proposes how the ions follow a strain or a field, and directions in which it slides are pinned. That can leave one cell's modulus a fifth too high. The moduli are Voigt's averages, an upper bound. Neighbours are counted within 1.32 times the cation's usual distance to its three nearest anions, and their means are over the cations. The mean bond length averages each kind of bond's median. The formation energy is from the elements' crystals and molecules, whose runs had their own cutoff and k-meshes, with no correction. The electrons' responses are plain r²SCAN's. The spectrum is of independent electrons on a finer mesh, with the empty bands raised by HSE06's shift. Tauc's line is fitted where α is 30,000 to 200,000 per cm, and no gap is given where it ends well below the cells' lowest transitions. The index is at 633 nm, from ε∞ in a finite field, with that spectrum's dispersion.", "check_against_measurements": {"summary": "Against measurements on dense films and bulk glasses of oxides and oxynitrides, this method's mean error, and its root-mean-square error in a change, were: density 1% low and 5% (45 cases); Young's modulus 18% low and 21% (29 cases); index 1% high and 3% (34 cases); dielectric constant κ 3% low and 37% (76 cases); Tauc gap 13% low and 23% (31 cases, and 1 with no value). Over amorphous materials of all sorts, they were 1% high and 2% for 50 bond lengths, and 1% high and 13% for 53 coordination numbers. No formation energy or thermal conductivity was compared.", "properties": {"density": {"bar": "met", "least_change_taken_as_resolved": "12%"}, "Young's modulus": {"bar": "missed, with an error in a change of 21% (23% among films), against a bar of 11% and 64% for predicting no change", "least_change_taken_as_resolved": "26%"}, "refractive index": {"bar": "missed, with an error in a change of 4.1% among films, against a bar of 3.5% and 19% for predicting no change", "least_change_taken_as_resolved": "7%"}, "dielectric constant κ": {"bar": "missed, with an error in a change of 37% (45% among films), against a bar of 15% and 90% for predicting no change", "least_change_taken_as_resolved": "57%"}, "Tauc gap": {"bar": "missed, with an error in a change of 23%, against a bar of 9% and 39% for predicting no change", "least_change_taken_as_resolved": "26%"}, "mean bond length": {"bar": "missed, with an error in a change of 2.7% among films, against a bar of 2% and 22% for predicting no change", "least_change_taken_as_resolved": "4%"}, "mean coordination number": {"bar": "missed, with an error in a change of 13% (15% among films), against a bar of 10% and 69% for predicting no change", "least_change_taken_as_resolved": "17%"}}}, "known_limit": "In the comparison with measurements, five of nine films with much La or Zr had a calculated κ of 1.6 to 1.8 times the measured one, though two of LaLuO₃ had a third too little. So a rise in κ that comes from adding either may not be real.", "atoms_in_the_cell": {"La": 14, "O": 63, "Zr": 21}, "density_g_per_cm3": 5.865, "youngs_modulus_gpa": 106.126, "mean_coordination": 6.486, "mean_bond_length_angstrom": 2.288, "formation_energy_ev_per_atom": -3.722, "bulk_modulus_gpa": 106.063, "shear_modulus_gpa": 39.8, "failures": [], "structure_from_the_learned_potential": {"cubic_cell_side_angstrom": 11.162, "positions_angstrom": {"La": [[4.376, 5.026, 2.844], [6.698, 2.123, 0.519], [9.954, 3.3, 5.311], [1.167, 1.313, 8.026], [8.09, 5.006, 2.752], [6.252, 2.063, 3.905], [8.918, 10.458, 10.147], [2.563, 9.777, 5.775], [0.688, 8.673, 8.619], [10.175, 2.582, 0.568], [3.976, 10.322, 2.275], [6.052, 0.228, 6.734], [6.766, 8.323, 8.051], [6.718, 5.195, 6.105]], "O": [[6.12, 6.276, 3.754], [7.985, 6.781, 1.2], [10.41, 0.869, 4.128], [8.383, 10.186, 7.526], [3.527, 2.441, 7.623], [1.35, 2.095, 5.672], [7.76, 6.24, 8.5], [8.248, 1.639, 2.315], [8.958, 8.97, 1.828], [4.84, 9.03, 0.38], [10.173, 3.755, 9.291], [10.271, 0.096, 1.15], [0.232, 11.084, 9.679], [9.744, 1.648, 7.167], [10.788, 8.9, 10.86], [1.703, 2.678, 9.988], [10.911, 3.389, 2.942], [0.659, 6.078, 8.926], [2.988, 6.728, 1.587], [3.528, 8.328, 3.932], [7.619, 8.525, 10.293], [8.397, 4.125, 0.629], [6.952, 3.772, 9.72], [2.946, 0.036, 11.051], [3.187, 5.655, 9.748], [9.563, 5.969, 4.42], [5.077, 6.969, 6.357], [8.688, 4.274, 7.146], [2.445, 3.195, 3.526], [4.644, 2.339, 10.426], [4.515, 7.951, 8.967], [4.427, 1.307, 5.268], [5.024, 9.558, 5.907], [0.638, 7.969, 4.741], [4.526, 1.409, 1.849], [6.103, 3.739, 2.186], [2.722, 10.5, 8.093], [0.209, 4.641, 0.531], [10.289, 7.357, 7.034], [2.672, 4.063, 0.988], [7.345, 10.708, 0.896], [8.586, 1.568, 10.18], [6.064, 9.198, 2.942], [4.922, 3.941, 4.889], [7.529, 7.762, 5.668], [7.748, 0.53, 5.053], [11.144, 4.806, 6.598], [2.191, 7.615, 7.017], [5.173, 4.931, 7.923], [2.287, 11.084, 3.886], [9.396, 9.639, 4.44], [0.232, 10.41, 6.75], [9.528, 6.352, 10.28], [5.71, 10.502, 8.91], [5.695, 6.347, 0.062], [1.681, 9.383, 1.856], [2.75, 5.024, 6.489], [2.365, 8.65, 10.29], [0.143, 6.697, 2.083], [7.768, 3.648, 4.627], [1.355, 1.32, 1.488], [1.872, 5.775, 3.952], [6.635, 2.337, 7.583]], "Zr": [[1.424, 4.647, 10.141], [3.753, 6.377, 7.73], [3.879, 7.187, 10.981], [0.949, 10.551, 0.366], [1.149, 1.49, 3.632], [6.905, 8.7, 1.041], [8.998, 10.949, 2.704], [3.922, 9.973, 9.62], [9.896, 5.621, 8.255], [5.139, 3.141, 8.664], [8.535, 2.749, 8.499], [1.159, 4.642, 2.359], [3.086, 2.092, 0.547], [9.531, 7.756, 5.184], [3.297, 2.965, 5.633], [1.731, 7.738, 3.001], [1.176, 6.184, 5.889], [7.545, 5.648, 10.531], [5.638, 8.101, 4.612], [9.943, 7.455, 0.789], [9.534, 11.011, 6.037]]}}, "structure_relaxed_by_dft": {"cubic_cell_side_angstrom": 11.129, "positions_angstrom": {"La": [[4.374, 5.033, 2.825], [6.676, 2.099, 0.506], [9.927, 3.28, 5.282], [1.149, 1.326, 8.009], [8.067, 4.972, 2.736], [6.223, 2.057, 3.898], [8.877, 10.409, 10.129], [2.573, 9.775, 5.762], [0.667, 8.679, 8.576], [10.169, 2.572, 0.538], [3.977, 10.293, 2.266], [6.006, 0.249, 6.752], [6.751, 8.289, 8.008], [6.704, 5.182, 6.086]], "O": [[6.124, 6.268, 3.726], [7.977, 6.741, 1.192], [10.364, 0.867, 4.126], [8.38, 10.129, 7.53], [3.504, 2.462, 7.609], [1.333, 2.073, 5.651], [7.74, 6.218, 8.455], [8.188, 1.627, 2.319], [8.939, 8.915, 1.8], [4.829, 9.007, 0.38], [10.165, 3.719, 9.256], [10.233, 0.077, 1.147], [0.219, 11.053, 9.649], [9.72, 1.64, 7.139], [10.766, 8.859, 10.816], [1.661, 2.649, 9.995], [10.862, 3.381, 2.921], [0.682, 6.068, 8.895], [2.959, 6.697, 1.573], [3.546, 8.296, 3.916], [7.594, 8.459, 10.259], [8.385, 4.098, 0.604], [6.928, 3.762, 9.682], [2.953, 0.038, 11.04], [3.206, 5.629, 9.722], [9.549, 5.925, 4.42], [5.057, 6.954, 6.327], [8.67, 4.262, 7.126], [2.435, 3.173, 3.505], [4.61, 2.362, 10.404], [4.503, 7.95, 8.937], [4.384, 1.293, 5.267], [5.03, 9.529, 5.911], [0.633, 7.968, 4.725], [4.532, 1.397, 1.854], [6.079, 3.735, 2.154], [2.732, 10.515, 8.064], [0.199, 4.671, 0.526], [10.288, 7.313, 6.996], [2.651, 4.062, 0.979], [7.337, 10.652, 0.898], [8.558, 1.552, 10.134], [6.067, 9.198, 2.937], [4.901, 3.936, 4.875], [7.522, 7.736, 5.653], [7.697, 0.527, 5.09], [11.128, 4.754, 6.596], [2.182, 7.614, 6.991], [5.171, 4.957, 7.918], [2.275, 11.038, 3.858], [9.342, 9.613, 4.403], [0.232, 10.358, 6.722], [9.502, 6.311, 10.235], [5.716, 10.511, 8.924], [5.686, 6.358, 0.102], [1.684, 9.342, 1.839], [2.733, 5.014, 6.479], [2.357, 8.641, 10.257], [0.144, 6.679, 2.105], [7.742, 3.627, 4.617], [1.327, 1.308, 1.48], [1.869, 5.76, 3.957], [6.602, 2.372, 7.535]], "Zr": [[1.432, 4.633, 10.116], [3.736, 6.376, 7.707], [3.853, 7.176, 10.952], [0.948, 10.511, 0.364], [1.125, 1.47, 3.618], [6.879, 8.626, 1.036], [8.932, 10.889, 2.666], [3.92, 9.961, 9.597], [9.88, 5.597, 8.235], [5.111, 3.165, 8.645], [8.509, 2.733, 8.458], [1.148, 4.643, 2.358], [3.077, 2.088, 0.566], [9.522, 7.732, 5.15], [3.268, 2.966, 5.611], [1.731, 7.724, 3.008], [1.155, 6.172, 5.889], [7.511, 5.629, 10.49], [5.637, 8.089, 4.598], [9.939, 7.405, 0.774], [9.496, 10.971, 6.021]]}}, "run_times": ["melt and quench on the learned potential PET-MAD-S 1.6, 6 runs (98 atoms): 3,520 to 15,128 s each on 4 vCPUs (AMD EPYC, Intel Xeon).", "r²SCAN+rVV10 relaxation in VASP, 6 runs (98 atoms): 391 to 1,159 s each on 16 vCPUs (AMD EPYC, Intel Xeon).", "r²SCAN response to a field in VASP, 4 runs (98 atoms): 1,867 to 3,916 s each on 16 vCPUs (AMD EPYC, Intel Xeon).", "r²SCAN+rVV10 force constants in VASP, 4 runs (98 atoms): 800 to 982 s each on 16 vCPUs (AMD EPYC, Intel Xeon).", "r²SCAN+rVV10 elastic constants in VASP, 6 runs (98 atoms): 1,398 to 2,228 s each on 16 vCPUs (AMD EPYC).", "HSE06 levels in VASP, 4 runs (98 atoms): 412 to 696 s each on 16 vCPUs (AMD EPYC, Intel Xeon).", "r²SCAN optical spectrum in VASP, 4 runs (98 atoms): 985 to 1,517 s each on 16 vCPUs (AMD EPYC, Intel Xeon).", "r²SCAN response to a field in VASP (again, by damped steps, as the Born charges had missed their sum rule) (98 atoms): 6,436 s on 16 vCPUs (AMD EPYC)."]}